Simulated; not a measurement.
{"formula": "Li3AsO4", "space_group": "Pmn2_1", "property": "dielectric response", "method": {"name": "r²SCAN perturbation theory, at 0 K", "program": "dft", "known_error": "In our tests against measurements, in r²SCAN, electronic permittivities of main-group and closed-shell compounds were typically 4% too high (65 crystals), and static ones under 20 were 4% off (85, mostly measured at room temperature)."}, "notes": ["The indices and the reflectance, at normal incidence, hold well below the gap and above the vibrations, and the polarisability is by Clausius and Mossotti's relation. A single permittivity is a mean over directions, and the single index and the reflectance follow from the mean electronic permittivity. The principal indices are listed lowest first, and the birefringence is their spread.", "Tensors have x along a and y in the plane of a and b, and a Born tensor is that of the atom at its site's listed position, with a row for each direction of the field. An element's sites are numbered in the structure's order.", "The listed frequencies are harmonic, at Γ and transverse, with each degenerate set given once. Stability away from Γ wasn't calculated.", "The static permittivity is for a cell that keeps its shape, so it leaves out any part from a piezoelectric strain.", "The remaining notes are on the crystal's structure and ground state.", "The gap in r²SCAN is typically 20 to 30% too narrow, by our tests."], "structure": {"cell": {"a": 6.25, "b": 5.366, "c": 4.943}, "sites": [["Li", "2a", 0, 0.1655, 0], ["Li", "4b", 0.2478, 0.331, 0.4999], ["As", "2a", 0, 0.8296, 0.4924], ["O", "2a", 0, 0.1285, 0.602], ["O", "2a", 0, 0.8245, 0.1498], ["O", "4b", 0.2219, 0.6804, 0.6047]], "relaxed_in": "r²SCAN", "starting_structure": "a calculated one from the Materials Project"}, "values": {"static_permittivity": 5.52, "electronic_permittivity": 2.66, "ionic_permittivity": 2.86, "refractive_index": 1.63, "principal_refractive_indices": [1.623, 1.629, 1.643], "birefringence": 0.021, "reflectance_below_the_gap": 0.058, "electronic_polarisability_Å3_per_formula_unit": 7.06, "static_permittivity_tensor": [[5.39, 0, 0], [0, 5.26, 0], [0, 0, 5.93]], "electronic_permittivity_tensor": [[2.65, 0, 0], [0, 2.63, 0], [0, 0, 2.7]], "born_charges_e": [{"site": "Li1", "mean": 1.04, "tensor": [[1.18, 0, 0], [0, 0.89, 0.03], [0, -0.14, 1.06]]}, {"site": "Li2", "mean": 1.03, "tensor": [[0.95, -0.09, -0.1], [0.09, 1.11, 0.02], [0.11, -0.07, 1.04]]}, {"site": "As", "mean": 3.14, "tensor": [[3.2, 0, 0], [0, 2.94, -0.01], [0, 0.02, 3.27]]}, {"site": "O1", "mean": -1.55, "tensor": [[-1.32, 0, 0], [0, -1.91, -0.23], [0, -0.21, -1.42]]}, {"site": "O2", "mean": -1.55, "tensor": [[-1.31, 0, 0], [0, -1.19, 0.01], [0, 0, -2.14]]}, {"site": "O3", "mean": -1.58, "tensor": [[-1.82, 0.34, -0.23], [0.24, -1.48, 0.11], [-0.24, 0.09, -1.42]]}], "infrared_active_frequencies_cm-1": [145, 156, 225, 250, 251, 300, 336, 340, 340, 358, 368, 382, 391, 409, 416, 422, 428, 433, 434, 451, 462, 478, 480, 484, 498, 513, 524, 529, 796, 800, 805, 809, 811, 821, 826], "permittivity_that_each_adds": [0.0, 0.0, 0.0, 0.0, 0.0, 0.0, 0.0, 0.02, 0.0, 0.02, 0.03, 0.03, 0.0, 0.0, 0.73, 0.0, 0.4, 0.01, 0.06, 0.59, 0.1, 0.0, 0.13, 0.14, 0.17, 0.0, 0.01, 0.01, 0.15, 0.08, 0.03, 0.03, 0.0, 0.04, 0.07], "other_optical_frequencies_cm-1": [133, 190, 253, 311, 375, 419, 457, 473, 536, 825], "highest_polar_longitudinal_frequency_cm-1": 899}, "measured": ["Measured: highest zone-centre phonon 870 cm⁻¹ (powder, infrared absorption)."], "ground_state": {"method": "r²SCAN", "program": "dft", "energy_above_hull_meV_per_atom": 0, "magnetic_order": "none"}, "notes_on_the_results": {"notes": ["Of the 2.86 that the ions add to the mean permittivity, 0.73 comes from the vibration at 416 cm⁻¹ (kinetic energy 55% Li and 43% O), 0.59 from that at 451 cm⁻¹ (57% O and 38% Li) and 0.40 from that at 428 cm⁻¹ (88% Li). The polar vibrations' mean frequency, weighted by what each adds and taken over inverse squares, is 466 cm⁻¹.", "The lowest optical vibration's kinetic energy is 57% As and 37% O, and the highest one's 84% O and 14% As."]}, "run_times": {"this_property": ["r²SCAN DFPT Γ-point phonons, permittivity and Born charges with their ground state (16 atoms, 72 k-points, further k-points of its own for the field's response): 28 s on 16 vCPUs (AMD EPYC)."]}}